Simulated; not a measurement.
{"formula": "K2Lu(CO3)(PO4)", "space_group": "P2_1/m", "property": "band gap", "method": {"name": "HSE06, without phonons or spin–orbit coupling, but for the values that name the coupling", "program": "dft"}, "notes": ["Coordinates of k are in the reciprocal axes of the conventional cell."], "structure": {"cell": {"a": 5.648, "b": 6.985, "c": 9.956, "beta": 89.86}, "sites": [["K", "4f", 0.2552, 0.0196, 0.219], ["Lu", "2e", 0.2075, 0.25, 0.6255], ["C", "2e", 0.2597, 0.25, 0.8937], ["P", "2e", 0.715, 0.25, 0.4343], ["O", "2e", 0.0513, 0.25, 0.838], ["O", "2e", 0.2927, 0.25, 0.0172], ["O", "2e", 0.436, 0.25, 0.8068], ["O", "2e", 0.4413, 0.25, 0.4504], ["O", "2e", 0.8307, 0.25, 0.5754], ["O", "4f", 0.2078, 0.5683, 0.6413]], "relaxed_in": "r²SCAN", "starting_structure": "a calculated one from the Materials Project"}, "values": {"band_gap_eV": 6.23, "gap_type": "indirect", "valence_top_at": "zone-boundary point k = (0.5, 0, 0)", "conduction_bottom_at": "Γ", "least_direct_gap_eV": 6.3, "least_direct_gap_at": "Γ", "band_gap_with_spin_orbit_eV": 6.21}, "ground_state": {"method": "r²SCAN", "program": "dft", "energy_above_hull_meV_per_atom": 42, "band_gap_eV": 5.06, "magnetic_order": "none"}, "notes_on_the_results": {"notes": ["The gap with spin–orbit coupling is HSE06's, less the 0.02 eV that the coupling takes from the gap in r²SCAN on this structure."], "on_the_method": {"known_error": "In our tests on 19 crystals other than halides to which it gave over 6 eV, HSE06 missed the measured gap, mostly an edge of absorption, by 0.65 eV on average, and was usually too narrow."}}, "run_times": {"this_property": ["HSE06 single point with band energies (24 atoms, 18 k-points, bands at 6 k-points): 30 s on 16 vCPUs (Intel Xeon).", "r²SCAN+SOC single point with band energies (24 atoms, 24 k-points, with a search for the band edges over many further k-points): 38 s on 16 vCPUs (Intel Xeon).", "Together these used 18 vCPU-minutes.", "Of these, the runs added for a study of the band edges with spin–orbit coupling (methods run: r²SCAN+SOC) used 10 vCPU-minutes.", "A calculation may also rest on runs that weren't added for it."]}}